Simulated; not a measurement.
{"what": "Modifying a surface, as before an etch: added S, on bare Pd(111)", "coverage": "1 S atom in the cell, which is 1.3 per nm², or 1/12 for each (1×1) cell of the unreconstructed face", "series": "The coverage changes, through 1, 3, 4, 6, 9 and 12 in the cell.", "method": "Plane-wave PAW DFT in our DFT code, with a smooth cutoff centred on 570 eV, a shifted 4×4 mesh, a dipole correction, and Gaussian smearing of 0.2 eV, extrapolated to zero. Slabs and gases were relaxed in r²SCAN+rVV10. RPBE and rev-vdW-DF2 are single points on the r²SCAN+rVV10 structures and lattice, and of those only rev-vdW-DF2 has dispersion. The cell keeps the untreated lattice, so a modified layer can be strained. Energies have no zero-point, thermal or spin–orbit terms, and none is a barrier. Each slab's energy had a search for lower electronic states, spin-polarised ones included. Each gas is the lowest of a few shapes, in each functional's own lowest spin, which needn't be the measured ground state.", "starting_surface": "Pd₆₀, over 78.6 Å². The slab was cut from the bulk crystal, with 5 atomic layers. The lowest 2 are held at the bulk's places.", "search": "Basin hopping with short anneals, on the learned potentials PET-MAD-XS and PET-MAD-S (1.6), which have no spin, tried 6,681 structures, with the added atoms on the surface, in its bonds and beneath it. The lowest structures with other added elements were also tried here, first on a learned potential. The surface's own atoms could move, but none was added or lost. A structure didn't count if a molecule had come off, if two like added atoms had bonded, if one lay among the held atoms, or if it stood over 6 Å above the starting top. DFT calculated 4 of them and relaxed 3, with PET-MAD-S choosing the optimiser's steps. The lowest in this cell needn't be the real surface's form, nor one that it can reach.", "known_errors": "This kind's check against measurements passed for structures, and missed for energies and levels. In r²SCAN+rVV10, 25 bond lengths of adatoms on metals, Si and Ge were off by a mean 1.3% (0.03 Å), and the commonest site was right in all 30 layers, though for I on Ni(100) the lowest structure was a rebuilt one, and not the measured overlayer. It overbound H, O, Cl and I on metals by a mean 12% of the bond to the free atom (0.41 eV in 14 cases, against a mark of 8%), and by 28% in the four with a halogen. On those 14, rev-vdW-DF2 erred by 12% and RPBE by 5%. They take the lowest calculated coverage, which can be below the measured one. In r²SCAN+rVV10, eight changes of a work function, ionisation energy or electron affinity were off by a mean 38% (0.51 eV, against a mark of 25%), and 11 of 12 measured signs were right. The largest error was 87% (2.6 eV), for O on diamond, where the search found a rebuilt layer that the real surface needn't have. Against nine measured enthalpies of reactions among main-group gases, the bare electronic energies were off by a mean 2% (0.16 eV) in r²SCAN+rVV10, 8% in RPBE, 5% in rev-vdW-DF2 and 2% in HSE06. Against four of tungsten's fluorides, which also lack spin–orbit coupling, r²SCAN+rVV10 overbound by a mean 7% (0.9 eV). Removal energies haven't been checked against measurements, and aren't etch rates. They can jump by several eV between coverages, with how well the hole heals. Of about 1,600 whose remaining atoms another calculation also reached, a fifth were over 10% lower with the rest in its lowest known form. RPBE's removal energies can be far below the others'. In one test each on Si, TiN and HfO₂, relaxing the slabs in RPBE at its own volume raised them by 1, 5 and 19% (up to 0.65 eV), which closed under a fifth of that difference. A second search, twice as hard and from another seed, ended over 0.05 eV a cell above or below the first in 3 of 78 plain overlayers, and in 33 of 76 rebuilt layers. Those 33 differed by a median 3% of the mean reaction energy (0.04 eV), and four by over 10%. On the same structures and one k-point, VASP differed from our DFT code by a mean 0.7% in both 173 reaction energies (0.01 eV) and 100 removal energies (0.03 eV).", "doubts": ["Some of these results are doubtful; see the notes after them."], "lowest_structure_in_r²SCAN+rVV10": "The added atoms lie on the surface, and break none of its back bonds.", "reaction_energies_eV (negative is downhill)": [{"reaction": "1/2 S₂(g) → S(surface)", "mean_from_the_starting_surface": {"r²SCAN+rVV10": -2.67, "RPBE": -2.0, "rev-vdW-DF2": -2.62}, "methods_on_its_sign": "they agree"}, {"reaction": "S(g) → S(surface)", "mean_from_the_starting_surface": {"r²SCAN+rVV10": -5.1, "RPBE": -4.34, "rev-vdW-DF2": -5.08}, "methods_on_its_sign": "they agree"}, {"reaction": "H₂S(g) → S(surface) + H₂(g)", "mean_from_the_starting_surface": {"r²SCAN+rVV10": -1.86, "RPBE": -1.23, "rev-vdW-DF2": -1.85}, "methods_on_its_sign": "they agree"}], "taking_off_an_atom": {"about": "The energy to take one atom of the surface into the gas, alone or with ligands from within 5 Å. PET-MAD-S ranked up to 12 unlike atoms that have enough within that reach, mostly with only their own and the nearest others, and DFT relaxed what the easiest of those left behind. That had no further search, so each value is an upper bound on its reaction's energy in this cell. A lone atom was taken from a modified site. Bonds and moves are net changes, since a like atom can drop into the hole. Only these products were tried.", "from_this_surface": [{"leaves_as": "Pd(g)", "its_unpaired_electrons_in_r²SCAN+rVV10": 0, "energy_eV": {"r²SCAN+rVV10": 5.43, "RPBE": 3.99, "rev-vdW-DF2": 4.95}, "methods_on_the_sign": "they agree", "bonds_cut": {"Pd–Pd": 9, "Pd–S": 1}, "net_bonds_gained_by_the_rest": {"Pd–S": 2}, "atoms_tried": 1, "largest_move_of_the_rest_Å": 2.04, "doubts": ["Some of these results are doubtful; see the notes after them."], "notes_on_the_results": {"doubts": ["It's magnetic in r²SCAN+rVV10 (21.6 μB over all atoms) but hardly or not at all in RPBE, so that may be r²SCAN's known excess of magnetism.", "In r²SCAN+rVV10 the program warned of: unconfirmed state.", "In RPBE the program warned of: unconfirmed state.", "In rev-vdW-DF2 the program warned of: unconfirmed state."]}}], "from_the_starting_surface": [{"leaves_as": "Pd(g)", "its_unpaired_electrons_in_r²SCAN+rVV10": 0, "energy_eV": {"r²SCAN+rVV10": 5.48, "RPBE": 3.9, "rev-vdW-DF2": 4.99}, "methods_on_the_sign": "they agree", "bonds_cut": {"Pd–Pd": 9}, "atoms_tried": 1, "largest_move_of_the_rest_Å": 0.06, "doubts": ["Some of these results are doubtful; see the notes after them."], "notes_on_the_results": {"doubts": ["It's magnetic in r²SCAN+rVV10 (23.8 μB over all atoms) but hardly or not at all in RPBE, so that may be r²SCAN's known excess of magnetism.", "In r²SCAN+rVV10 the program warned of: unconfirmed state.", "In RPBE the program warned of: unconfirmed state.", "In rev-vdW-DF2 the program warned of: unconfirmed state."]}}]}, "the_modified_layer": {"about": "All in r²SCAN+rVV10, as means over each group. For the surface's own atoms, two numbers are the values before and after the modification. Bonds are judged by distance. A back bond joins two of the starting surface's atoms, other than H and terminal groups, and counts as broken once it's 25% longer or another atom has gone into it. ICOHP (more negative for a stronger covalent bond, and not a bond energy) and the bond order ICOBI come from our DFT code's own, still provisional projection, and compare only between bonds of the same elements. Bader's charges are left out where their basins are in doubt. Löwdin's depend on the projection, and show only trends.", "added_atoms": [{"atoms": "1 S, bonded to 3 Pd, in an fcc hollow", "height_over_those_Å": 1.48, "Bader_charge_e": -0.21, "Löwdin_charge_e": -0.15, "S–Pd": {"length_Å": 2.23, "ICOHP_eV": -3.21, "ICOBI": 0.52}}], "lowest_and_highest_added_atom_over_the_starting_top_Å": [1.54, 1.54], "mean_distance_to_the_nearest_like_added_atom_Å": {"S": 9.53}, "the_surface's_atoms": [{"atoms": "3 Pd, bonded to 1 S of the added atoms", "rise_Å": 0.05, "Bader_charge_e": [-0.04, 0.06], "change_of_Löwdin_charge_e": 0.13, "size_of_the_Hirshfeld_moment_μB": [0.35, 0.11], "back_bonds_an_atom": {"before": 9.0, "kept": 9.0}, "kept_back_bonds": {"to": "Pd", "length_Å": [2.754, 2.788], "ICOHP_eV": [-0.91, -0.79], "ICOBI": [0.171, 0.146]}}], "broken_back_bonds_in_the_cell": 0, "the_cell's_net_and_summed_absolute_moments_μB": {"before": [24.22, 24.2], "after": [22.34, 22.4]}}, "levels_eV": {"work_function_before_and_after": {"r²SCAN+rVV10": [5.26, 5.34], "RPBE": [5.03, 5.08], "rev-vdW-DF2": [5.5, 5.5]}, "its_change": {"r²SCAN+rVV10": 0.09, "RPBE": 0.05, "rev-vdW-DF2": 0.0}}, "other_structures": {"others_that_r²SCAN+rVV10_relaxed_to_within_0.01_to_0.2_eV_a_cell": 1, "some_with_other_sites_or_bonds (which needn't be the next lowest)": [{"r²SCAN+rVV10_energy_above_this_one_eV_a_cell": 0.11, "added_atoms": "1 S bonded to 3 Pd, in an hcp hollow. Broken bonds of the surface's own: 0."}, {"r²SCAN+rVV10_energy_above_this_one_eV_a_cell": 0.34, "added_atoms": "1 S bonded to 3 Pd. Broken bonds of the surface's own: 20. New ones: 20."}]}, "structure": {"about": "Relaxed in r²SCAN+rVV10, in Cartesian Å, and without its 36 deepest atoms.", "cell": [[9.529, 0.0, 0.0], [-4.765, 8.253, 0.0], [0.0, 0.0, 28.0]], "added": ["S 4.77 0.00 12.52"], "others": ["Pd -0.83 6.81 11.03", "Pd 6.43 0.00 11.03", "Pd 3.93 1.44 11.03", "Pd 1.57 0.00 10.98", "Pd 1.60 5.48 10.98", "Pd 6.37 2.77 10.98", "Pd 1.58 2.76 10.98", "Pd 3.97 4.15 10.98", "Pd 3.99 6.87 10.98", "Pd -0.78 1.38 10.98", "Pd 6.34 5.49 10.98", "Pd -0.80 4.11 10.98", "Pd -1.58 5.51 8.74", "Pd 3.18 2.74 8.74", "Pd 7.93 0.00 8.74", "Pd 3.18 0.00 8.73", "Pd 0.80 6.88 8.73", "Pd 5.56 1.38 8.73", "Pd 0.79 1.37 8.72", "Pd 3.18 5.50 8.72", "Pd 5.56 6.88 8.72", "Pd -1.59 2.76 8.72", "Pd 0.80 4.13 8.72", "Pd 5.56 4.13 8.72"]}, "notes_on_the_results": {"doubts": ["It's magnetic in r²SCAN+rVV10 (22.4 μB over all atoms) but hardly or not at all in RPBE, so that may be r²SCAN's known excess of magnetism.", "In r²SCAN+rVV10 the program warned of: unconfirmed state.", "In RPBE the program warned of: unconfirmed state.", "In rev-vdW-DF2 the program warned of: unconfirmed state.", "Of the starting surface: It's magnetic in r²SCAN+rVV10 (24.2 μB over all atoms) but hardly or not at all in RPBE, so that may be r²SCAN's known excess of magnetism."]}, "run_times": ["r²SCAN+rVV10 relaxation of the starting surface in our DFT code, with other functionals' single points (60 atoms): 1,795 s on 16 vCPUs (AMD EPYC).", "r²SCAN+rVV10 relaxations of a gas in our DFT code, with other functionals' single points, 5 runs (1 to 3 atoms): 29 to 671 s each on 8 vCPUs (AMD EPYC).", "relaxations with the treatment undone, on the learned potential PET-MAD-S (1.6): 21 s on 32 vCPUs (AMD EPYC 9755).", "r²SCAN+rVV10 relaxations of the surfaces that products leave behind, in our DFT code, with other functionals' single points, 2 runs (59 to 60 atoms): 1,076 to 1,794 s each on 32 vCPUs (AMD EPYC, AMD EPYC 9755).", "basin hopping on the learned potentials PET-MAD-XS and PET-MAD-S (1.6), 2 runs (61 atoms): 516 to 592 s each on 16 vCPUs (AMD EPYC, Intel Xeon).", "r²SCAN+rVV10 relaxations of a coverage's candidates in our DFT code, with other functionals' single points (61 atoms): 4,484 s on 32 vCPUs (AMD EPYC 9755).", "relaxations with a learned potential, and not DFT (61 atoms): 1 s on one shared H100."]}